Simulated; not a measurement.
{"formula": "Rb3Sc3HfSe8", "space_group": "R-3m", "property": "orbital make-up of the electronic states", "method": {"name": "r²SCAN+rVV10, with Löwdin's projections of the states", "program": "our DFT code", "known_error": "In our tests on 61 crystals, our DFT code and VASP agreed within 0.05 eV on a centre and 1 point on a share nine times in ten, but another choice of orbitals often changes a share by 10 to 60% of itself, and typically moves a centre by 0.1 eV, or by 0.3 for an early metal's d and 0.7 for a metal's p."}, "notes": ["Our DFT code projects the states on free atoms' orbitals, made orthogonal by Löwdin's method, and our own script averages over energy, so counts and shares are approximate.", "A shell's centre is the mean energy of the middle 80% of its filled states, over all its element's atoms, and its marks are the means around their 10% and 90% points. Its count includes its share of the bonds, so a formally empty shell has one too.", "Energies are from the valence-band top, and states are counted down to −17 eV. A shell may have gaps between its marks, so its centre is a mean and needn't be a level. Weight in a distant band can pull a mark far out, and the centre too.", "The shares of the highest filled and the lowest empty state are means over any states that are degenerate with them. Those within 0.3 eV can differ, since a flatter band nearby can outweigh that state.", "The rest of the states lies in shells that aren't named, such as most elements' outer s, or in no orbital, as between the atoms. Most metals' empty p shells aren't projected on, so their neighbours' counts and shares take in part of that weight.", "The d shell of Sc is wide enough to take in part of the neighbours' states, so its weight in the filled states can be too high.", "These states are calculated without spin–orbit coupling, which would split Hf 5d, Rb 4p and Se 4p.", "The remaining notes are on the crystal's structure and ground state.", "The gap in r²SCAN+rVV10 is typically 20 to 30% too narrow, by our tests.", "With spin–orbit coupling a gap in r²SCAN+rVV10 is usually too narrow, so it needn't be nearer the real one than the gap without."], "values": {"filled_shells": {"Rb 4p": {"electrons_per_atom": 6.0, "centre_eV": -11.04, "lower_mark_eV": -11.6, "upper_mark_eV": -10.8}, "Sc 3d": {"electrons_per_atom": 1.6, "centre_eV": null, "lower_mark_eV": null, "upper_mark_eV": -1.3}, "Hf 5d": {"electrons_per_atom": 2.6, "centre_eV": null, "lower_mark_eV": null, "upper_mark_eV": -1.7}, "Se 4p": {"electrons_per_atom": 4.9, "centre_eV": -2.11, "lower_mark_eV": -3.5, "upper_mark_eV": -0.9}}, "shares_within_0.3_eV_of_the_valence_band_top_percent": {"Se 4p": 94, "Sc 3d": 3, "Hf 5d": 1, "the rest": 2}, "shares_within_0.3_eV_of_the_conduction_band_bottom_percent": {"Sc 3d": 53, "Hf 5d": 27, "Se 4p": 9, "the rest": 11}, "shares_of_the_highest_filled_state_percent": {"Se 4p": 99, "the rest": 1}, "shares_of_the_lowest_empty_state_percent": {"Sc 3d": 52, "Hf 5d": 28, "Se 4p": 7, "the rest": 12}}, "structure": {"cell": {"a": 7.829, "c": 24.024}, "sites": [["Rb", "9d", 0.5, 0, 0.5], ["Sc", "9e", 0.5, 0, 0], ["Hf", "3a", 0, 0, 0], ["Se", "6c", 0, 0, 0.2711], ["Se", "18h", 0.1652, 0.8348, 0.0623]], "relaxed_in": "r²SCAN+rVV10", "starting_structure": "a calculated one from the Alexandria database"}, "ground_state": {"method": "r²SCAN+rVV10", "program": "our DFT code", "energy_above_hull_meV_per_atom": 2, "magnetic_order": "none"}, "notes_on_the_results": {"notes": ["Part of Sc 3d lies far down, among the s bands, which pull its lower mark down to −8.2 eV, and can pull its centre too, which comes out at −2.33 eV, so neither is given as a value.", "Part of Hf 5d lies far down, among the s bands, which pull its lower mark down to −10.4 eV, and can pull its centre too, which comes out at −3.25 eV, so neither is given as a value.", "The highest energy at which Rb 4p holds most of the states is −10.65 eV, and the next band begins 6.30 eV above that."]}, "run_times": {"this_property": ["Our DFT code, r²SCAN+rVV10 single point with density of states (15 atoms, 4×4×4 k-mesh, 9×9×9 k-mesh for the density of states): 62 s on 16 vCPUs (Intel Xeon)."]}}